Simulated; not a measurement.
{"formula": "TlWF6", "space_group": "P-1", "property": "band gap", "method": {"name": "HSE06, without phonons or spin–orbit coupling", "program": "dft", "known_error": "In our one test on a magnet of a 4d or 5d metal HSE06's gap was about 2 eV wider than the measured one, and in 44 magnetic insulators of 3d metals it missed by 0.7 eV on average."}, "notes": ["Spin–orbit coupling, which is left out, may narrow this gap.", "In our tests on 202 insulators with thallium, it took 0.15 eV off the gap in the median, and up to 1.0.", "An atomic sphere holds only a third to three quarters of a 4d or 5d ion's spin.", "Coordinates of k are in the reciprocal axes of the conventional cell.", "The remaining notes are on the crystal's structure and ground state.", "The gap in r²SCAN+U may be too narrow, but a U on Mo or W can also open a gap in a crystal that is really a metal.", "The magnetic orders were compared without spin–orbit coupling, which is strong on W, and can change which is lowest.", "r²SCAN+U can choose the wrong magnetic order, or give one to a crystal that really has none.", "A U can give moments to a compound with one d electron that really has none, as it does the metal SrVO₃, and VO₂, whose ions really pair.", "With a U, an order of the d orbitals can distort a crystal far more than it really does."], "caution": "The crystal's structure or ground state is in some doubt; see the notes after the results.", "structure": {"cell": {"a": 4.935, "b": 5.145, "c": 5.18, "alpha": 96.47, "beta": 96.01, "gamma": 96.83}, "sites": [["Tl", "1a", 0, 0, 0], ["W", "1h", 0.5, 0.5, 0.5], ["F", "2i", 0.185, 0.583, 0.2986], ["F", "2i", 0.3062, 0.1861, 0.5828], ["F", "2i", 0.4356, 0.7079, 0.8134]], "relaxed_in": "r²SCAN+U (U = 3 eV on W)", "starting_structure": "a calculated one, made by putting other elements into a structure from the Materials Project or the Crystallography Open Database and relaxing it with the learned potential PET-OMat"}, "values": {"band_gap_eV": 2.04, "gap_type": "direct", "valence_top_at": "zone-boundary point k = (0, 0.5, 0)", "conduction_bottom_at": "zone-boundary point k = (0, 0.5, 0)", "least_direct_gap_eV": 2.04, "band_gap_with_spin_orbit_eV": null, "sizes_of_the_largest_moments_within_atomic_spheres_μB": {"W": 0.44}}, "ground_state": {"method": "r²SCAN+U", "program": "dft", "energy_above_hull_meV_per_atom": 0, "band_gap_eV": 2.0, "band_gap_with_spin_orbit_eV": 1.94, "magnetic_order": "ferromagnetic", "kind_of_order_is_decided_in_this_method": false}, "notes_on_the_results": {"notes": ["Both edges belong to the majority spin.", "The valence bands are as high at the zone-boundary point k = (0.5, 0, −0.5), to within 0.01 eV.", "HSE06 with spin–orbit coupling isn't set up here for magnets. The change that the coupling makes in r²SCAN+U would leave a gap of 1.98 eV, but what it does to this partly filled shell there needn't hold in HSE06.", "The remaining notes are on the crystal's structure and ground state.", "The crystal's relaxation began in space group R-3 with 8 atoms in the primitive cell, and didn't keep that symmetry.", "The magnetic order is undecided, since the lowest states are too close to rank with confidence.", "The gap depends on the order: in r²SCAN+U and on the same k-points, another state, with opposed spins and no net moment, has a gap that is 0.07 eV wider."]}, "run_times": {"this_property": ["HSE06 single point with band energies, 2 runs (8 atoms, 54 k-points, bands at 6 k-points, spin-polarised): 28 to 29 s each on 16 vCPUs (AMD EPYC).", "PBEsol+U single point, 2 runs (8 atoms, 3×3×3 k-mesh, spin-polarised): 13 to 15 s each on 4 vCPUs (Intel Xeon).", "PBEsol+U search for the lowest filling of the orbitals (8 atoms, 3×3×3 k-mesh, spin-polarised, light settings): 37 s on 4 vCPUs (AMD EPYC).", "Together these used 20 vCPU-minutes."]}}